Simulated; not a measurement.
{"series": "CHCCHCHCO* → CHCHCCH* + CO*, on the clean faces of conductors", "what_changes": "the face", "about": "These values are gathered from the members' own records, and the series may have further members that aren't given here. A pair of members is compared in the methods that have both. The methods disagree on it if two put it in opposite orders, each by more than any stated margin, and it's otherwise too close to tell if one is within that margin. Signs are counted likewise. A percentage is null where the mean size is within the margin. Agreement between methods doesn't show that they're right.", "quantities": [{"quantity": "the reaction's energy, in eV", "methods_and_checks": ["Plane-wave PAW DFT. rev-vdW-DF2 made the structures and vibrations, from starts that learned potentials proposed, and r²SCAN+rVV10, optB88-vdW and RPBE are single points on those structures. optB88-vdW is close kin to rev-vdW-DF2, so their agreement shows little, and RPBE has no dispersion, so it binds large fragments too weakly. A star marks what is adsorbed. Each fragment is alone in its cell on a clean face, where a film that grows is crowded and rough. Energies are electronic, with no zero-point energy unless they say so. Against 9 binding energies of H, O and small molecules on Ru, Rh and Ir, derived from measurements, the mean absolute error was 0.33 eV (29% of the mean size) in rev-vdW-DF2, 0.49 (43%) in r²SCAN+rVV10, 0.33 (29%) in optB88-vdW and 0.29 (25%) in RPBE. In rev-vdW-DF2, all of them were too strong. RPBE's error is mostly that of NH₃ and two alkanes, which it binds too weakly or not at all. In rev-vdW-DF2, 7 differences between them of over 0.2 eV (0.61 on average) were 25% off, and 100% had the right sign. So rev-vdW-DF2 missed our pass mark (0.2 eV and 25%, with differences under 50% off and 85% right in sign). Trends between faces are barely tested. No measured case had a halogen, a precursor or a large ligand, or was on Mo or a compound."], "members": [{"member": "Ir(100)", "rev-vdW-DF2": -0.88, "r²SCAN+rVV10": -1.03, "optB88-vdW": -0.89, "RPBE": -0.98}, {"member": "Pt(111)", "rev-vdW-DF2": -0.47, "r²SCAN+rVV10": -0.59, "optB88-vdW": -0.42, "RPBE": -0.43}], "agreement": {"margin": 0.05, "all methods but RPBE": {"on_each_member's_sign": {"agree": 2, "disagree": 0}, "on_each_pair's_order": {"agree": 1, "disagree": 0}}, "all methods": {"on_each_member's_sign": {"agree": 2, "disagree": 0}, "on_each_pair's_order": {"agree": 1, "disagree": 0}}, "r²SCAN+rVV10 against rev-vdW-DF2": {"on_each_member's_sign": {"agree": 2, "disagree": 0}, "on_each_pair's_order": {"agree": 1, "disagree": 0}, "mean_difference": -0.135, "mean_absolute_difference_as_percent_of_the_mean_size": 20.0, "mean_absolute_difference_in_changes_between_members_as_percent_of_their_mean_size": 7.3}, "optB88-vdW against rev-vdW-DF2": {"on_each_member's_sign": {"agree": 2, "disagree": 0}, "on_each_pair's_order": {"agree": 1, "disagree": 0}, "mean_difference": 0.02, "mean_absolute_difference_as_percent_of_the_mean_size": 4.4, "mean_absolute_difference_in_changes_between_members_as_percent_of_their_mean_size": 14.6}, "RPBE against rev-vdW-DF2": {"on_each_member's_sign": {"agree": 2, "disagree": 0}, "on_each_pair's_order": {"agree": 1, "disagree": 0}, "mean_difference": -0.03, "mean_absolute_difference_as_percent_of_the_mean_size": 10.4, "mean_absolute_difference_in_changes_between_members_as_percent_of_their_mean_size": 34.1}}}, {"quantity": "the barrier, as the rise from the reactants to the highest of them, the top and the products, in eV", "methods_and_checks": ["Plane-wave PAW DFT. rev-vdW-DF2 made the structures and vibrations, from starts that learned potentials proposed, and r²SCAN+rVV10, optB88-vdW and RPBE are single points on those structures. optB88-vdW is close kin to rev-vdW-DF2, so their agreement shows little, and RPBE has no dispersion, so it binds large fragments too weakly. A star marks what is adsorbed. Each fragment is alone in its cell on a clean face, where a film that grows is crowded and rough. Energies are electronic, with no zero-point energy unless they say so. Against 15 barriers of small molecules on Ru, Rh, Ir and NiAl, derived from measurements (three are those of functionals that match molecular beams, one of them RPBE), the mean absolute error was 0.41 eV (46% of the mean size) in rev-vdW-DF2, 0.50 (55%) in r²SCAN+rVV10, 0.35 (39%) in optB88-vdW and 0.16 (18%) in RPBE. On average rev-vdW-DF2 put the 7 from the gas 0.56 eV (77%) too low, the 5 splittings on the surface 0.29 eV (31%) too low and the 3 recombinations 0.28 eV (22%) too high. In rev-vdW-DF2, 29 differences between them of over 0.2 eV (0.87 on average) were 58% off, and 86% had the right sign. So rev-vdW-DF2 missed our pass mark (0.2 eV and 25%, with differences under 50% off and 85% right in sign). RPBE met it. Trends between faces are barely tested. No measured case had a halogen, a precursor or a large ligand, or was on Mo or a silicide."], "members": [{"member": "Ir(100)", "rev-vdW-DF2": 0.35, "r²SCAN+rVV10": 0.3, "optB88-vdW": 0.37, "RPBE": 0.34}, {"member": "Pt(111)", "rev-vdW-DF2": 0.7, "r²SCAN+rVV10": 0.79, "optB88-vdW": 0.64, "RPBE": 0.63}], "agreement": {"margin": 0.05, "all methods but RPBE": {"on_each_member's_sign": {"agree": 2, "disagree": 0}, "on_each_pair's_order": {"agree": 1, "disagree": 0}}, "all methods": {"on_each_member's_sign": {"agree": 2, "disagree": 0}, "on_each_pair's_order": {"agree": 1, "disagree": 0}}, "r²SCAN+rVV10 against rev-vdW-DF2": {"on_each_member's_sign": {"agree": 2, "disagree": 0}, "on_each_pair's_order": {"agree": 1, "disagree": 0}, "mean_difference": 0.02, "mean_absolute_difference_as_percent_of_the_mean_size": 13.3, "mean_absolute_difference_in_changes_between_members_as_percent_of_their_mean_size": 40.0}, "optB88-vdW against rev-vdW-DF2": {"on_each_member's_sign": {"agree": 2, "disagree": 0}, "on_each_pair's_order": {"agree": 1, "disagree": 0}, "mean_difference": -0.02, "mean_absolute_difference_as_percent_of_the_mean_size": 7.6, "mean_absolute_difference_in_changes_between_members_as_percent_of_their_mean_size": 22.9}, "RPBE against rev-vdW-DF2": {"on_each_member's_sign": {"agree": 2, "disagree": 0}, "on_each_pair's_order": {"agree": 1, "disagree": 0}, "mean_difference": -0.04, "mean_absolute_difference_as_percent_of_the_mean_size": 7.6, "mean_absolute_difference_in_changes_between_members_as_percent_of_their_mean_size": 17.1}}}]}